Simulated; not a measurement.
{"formula": "Sc", "space_group": "P6_3/mmc", "property": "relaxed structure and ground state", "method": {"name": "vdW-DF-cx", "program": "VASP 6.6.1", "in_general": "The crystal is relaxed with density functional theory in VASP, a plane-wave PAW code, using vdW-DF-cx, a nonlocal van der Waals functional, with spin. DFT starts from a learned potential's guess (PET-MAD or PET-OMat) where that lies near the starting structure, and from the starting structure too where the guess goes far. A few collinear magnetic orders are tried wherever a moment survives, and the relaxation keeps the starting symmetry unless such an order lowers it. All this is at 0 K, for perfectly ordered crystals, without zero-point energy, spin–orbit coupling or a Hubbard U. VASP gives the energies, forces and stresses, and our own optimiser moves the atoms and the cell, with the stress corrected for the finite cutoff."}, "structure": {"cell": {"a": 3.282, "c": 5.085}, "sites": [["Sc", "2c", "1/3", "2/3", 0.25]], "relaxed_in": "vdW-DF-cx", "starting_structure": "a measured one from the Crystallography Open Database", "before_relaxation": {"space_group": "P6_3/mmc", "cell": {"a": 3.309, "c": 5.268}, "sites": [["Sc", "2c", "1/3", "2/3", 0.25]]}}, "values": {"volume_Å3_per_atom": 23.71, "density_g_per_cm3": 3.15, "formation_energy_eV_per_atom": 0.0, "band_gap_eV": 0.0, "magnetic_order": "none"}, "measured": ["Measured at an unlisted temperature: a = 3.309 Å and c = 5.268 Å (Saw et al., Physical Review B, 1983; COD 9011704). The relaxed volume is 5.0% smaller."], "notes_on_the_results": {"notes": ["Relaxed Sc: space group P6_3/mmc, 2 atoms in the primitive cell, 23.71 Å³ per atom, 3.15 g/cm³", "Neighbours: Sc has 12 Sc (6 at 3.17 and 6 at 3.28 Å) [anticuboctahedron].", "Formation energy: 0.000 eV per atom, from hcp Sc (space group P6_3/mmc).", "Magnetism: no moments. No lower state came from starting with parallel or opposed spins.", "Band gap (vdW-DF-cx): none, so it is a metal. The density of states at the Fermi level, averaged over about 0.1 eV, is 1.98 per eV per atom."]}, "run_times": {"this_calculation": ["VASP, vdW-DF-cx single point, 6 runs (light settings): from 12 s (2 atoms, 144 k-points, spin-polarised) to 63 s (4 atoms, 576 k-points, spin-polarised) on 16 vCPUs, summing to 3.4 min.", "The learned potential PET-OMat, finite-difference Hessian to precondition DFT's relaxation, 2 runs (2 atoms): 8 to 9 s each on 4 vCPUs (AMD EPYC).", "VASP, vdW-DF-cx relaxation, 2 runs (2 atoms): 70 s (2,816 k-points, 3 steps) and 83 s (1,152 k-points, 5 steps) on 16 vCPUs.", "VASP, vdW-DF-cx single point with band energies (2 atoms, 1,152 k-points, bands at 198 k-points): 22 s on 16 vCPUs (AMD EPYC).", "Together these used 1.7 vCPU-hours."]}}